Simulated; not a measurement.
{"formula": "NbRhTe2", "space_group": "P2_1/c", "property": "relaxed structure and formation energy", "method": {"name": "r²SCAN+rVV10", "program": "dft", "known_error": "On layered crystals in our tests, it missed measured formation enthalpies by 0.08 eV per atom and volumes by 1.9% on average. Its competing phases and elements may have used any of our builds. Put on one zero, their energies agreed within 0.13 meV per atom in nine of ten, but about one magnetic run in fifty ended in another state."}, "notes": ["A learned potential took the relaxation's first steps, and DFT finished it. No distortion of lower symmetry was looked for, except any that an order of spins or orbitals brings, so the crystal may be unstable against one.", "The values with spin–orbit coupling rest on a further run, with no atom moved. All the others leave it out.", "The hull is built from a list of measured and predicted phases of these elements, in the same method. Most of those were relaxed by a learned potential and then loosely by DFT, which in a few left the potential's cell as it was.", "In our tests the cohesive energies of 22 transition metals missed by 0.4 eV per atom on average, and a compound carries its elements' errors in proportion.", "A label such as Te1 counts that element's sites, in the structure's order.", "The formation energy is relative to fcc Rh, bcc Nb and trigonal Te."], "caution": "Some of these results are doubtful; see the notes after them.", "structure": {"cell": {"a": 8.282, "b": 6.39, "c": 8.059, "beta": 115.43}, "sites": [["Rh", "4e", 0.1159, 0.1517, 0.0612], ["Nb", "4e", 0.0233, 0.527, 0.8185], ["Te", "4e", 0.2302, 0.743, 0.1525], ["Te", "4e", 0.3229, 0.2317, 0.4107]], "relaxed_in": "r²SCAN+rVV10", "before_relaxation": {"source": "a calculated one from the Alexandria database", "space_group": "P2_1/c", "cell": {"a": 8.495, "b": 6.427, "c": 8.136, "beta": 115.37}, "sites": [["Rh", "4e", 0.1166, 0.1506, 0.0599], ["Nb", "4e", 0.0228, 0.5272, 0.818], ["Te", "4e", 0.2255, 0.7415, 0.1512], ["Te", "4e", 0.3183, 0.2274, 0.4097]]}}, "values": {"formation_energy_eV_per_atom": -0.511, "energy_above_hull_meV_per_atom": 35, "cohesive_energy_eV_per_atom": 4.91, "band_gap_eV": 0.0, "states_at_fermi_level_per_eV_per_atom": 0.32, "unenhanced_sommerfeld_coefficient_mJ_per_K2_per_mol_of_atoms": 0.76, "density_g_per_cm3": 7.78, "volume_Å3_per_atom": 24.07, "magnetic_order": "none", "formation_energy_with_spin_orbit_eV_per_atom": -0.504, "band_gap_with_spin_orbit_eV": 0.0, "states_at_fermi_level_with_spin_orbit_per_eV_per_atom": 0.33, "dimensions_of_bonding": 2, "is_polar": false, "nearest_neighbours_Å": {"Rh–Te": 2.6, "Rh–Nb": 2.73}, "neighbours": {"Rh": "4 Te at 2.60 to 2.77 Å, 1 Rh at 2.61 Å and 4 Nb at 2.73 to 2.98 Å", "Nb": "4 Rh at 2.73 to 2.98 Å, 5 Te at 2.80 to 3.08 Å and 3 Nb (1 at 3.13 and 2 at 3.35 Å) [1 more Te at 3.91 Å]", "Te1": "2 Rh at 2.72 and 2.77 Å and 3 Nb (1 at 2.80, 1 at 2.85 and 1 at 2.98 Å)", "Te2": "2 Rh at 2.60 and 2.64 Å and 2 Nb at 2.80 and 3.08 Å"}, "lowest_mixture_of_other_formulas": [{"formula": "NbTe2", "space_group": "C2/m", "share_of_atoms": 0.375, "formation_energy_eV_per_atom": -0.547, "structure_is_from": "the Materials Project"}, {"formula": "NbRhTe4", "space_group": "Pmn2_1", "share_of_atoms": 0.375, "formation_energy_eV_per_atom": -0.522, "structure_is_by_analogy": true}, {"formula": "NbRh3", "space_group": "P6_3/mmc", "share_of_atoms": 0.25, "formation_energy_eV_per_atom": -0.584, "structure_is_from": "the Materials Project"}], "energy_above_that_mixture_meV_per_atom": 35}, "notes_on_the_results": {"notes": ["The states at the Fermi level are averaged over about 0.1 eV. Its bands overlap so little that this average may be what gives it most of them, so they and the Sommerfeld coefficient are only rough.", "Through its 4 Te, Rh shares edges with 1 Rh and 4 Nb, and corners with 2 Rh (Rh–Te–Rh 107°) and 2 Nb. Through its 5 Te, Nb shares edges with 4 Rh and 3 Nb, and corners with 2 Rh and 2 Nb (Nb–Te–Nb 116°).", "The strongest bonds, judged by their lengths, form layers, and the shortest contact between those is Te–Te at 3.86 Å.", "Learned potentials relaxed some other structures of this formula and put them higher, and DFT didn't calculate them, so one may still be lower. The nearest is in space group Cmce, and is estimated to lie about 10 meV per atom higher.", "The relaxed crystal is itself among the listed phases, one built by analogy with a form of CoNbTe₂.", "No lower state came from starting with parallel or opposed spins.", "Any gap is under 0.05 eV, as the valence and conduction bands touch or nearly do.", "With spin–orbit coupling it has no gap, as the last band that the electrons could fill and the next touch. Without it there is none, as they touch."]}, "run_times": {"relaxation_and_ground_state": ["The learned potential PET-MAD, first guess at the structure, which DFT may not use (16 atoms): 13 s on 4 vCPUs (Intel Xeon).", "r²SCAN+rVV10 single point (16 atoms, 24 k-points, spin-polarised): 33 s on 4 vCPUs (Intel Xeon).", "r²SCAN+rVV10 single point, 11 runs (light settings): from 5 s (16 atoms, 96 k-points) to 73 s (32 atoms, 48 k-points, spin-polarised) on 16 vCPUs, summing to 4.4 min.", "r²SCAN+rVV10 relaxation, 3 runs (16 atoms): from 14 s (60 k-points, 9 steps) to 34 s (96 k-points, 9 steps) on 16 vCPUs, summing to 63 s.", "r²SCAN+rVV10 single point with band energies (16 atoms, 120 k-points, bands at 192 k-points): 22 s on 16 vCPUs (AMD EPYC).", "r²SCAN+rVV10 single point with density of states (16 atoms, 75 k-points, 600-point k-mesh for the density of states): 23 s on 16 vCPUs (AMD EPYC).", "r²SCAN+rVV10+SOC single point with density of states (16 atoms, 75 k-points, 600-point k-mesh for the density of states): 17 min on 16 vCPUs (Intel Xeon).", "r²SCAN+rVV10+SOC single point with band energies (16 atoms, 75 k-points, bands at 16 k-points): 48 s on 16 vCPUs (Intel Xeon).", "Together these used 6.6 vCPU-hours."]}}